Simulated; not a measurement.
{"formula": "NiAu2AlO6", "space_group": "C2/c", "property": "magnetic ground state among collinear orders", "method": {"name": "r²SCAN+U (U = 2.4 eV on Ni)", "program": "dft", "known_error": "On oxides and halides with a U in our tests, it told rightly whether a magnet has a net moment or is an antiferromagnet in 158 of 184, missed measured ordered moments by 0.3 μB on average, and gave an order to 10 of 11 that really have none. Its competing phases and elements may have used any of our builds. Put on one zero, their energies agreed within 0.13 meV per atom in nine of ten, but about one magnetic run in fifty ended in another state."}, "notes": ["The moments are spins alone, and a site's is that within a sphere whose radius is about 0.4 of its atom's shortest bond.", "A label such as O1 counts that element's sites, in the structure's order.", "The values with spin–orbit coupling rest on a further run, with no atom moved and the spins started along c. All the others leave it out.", "In our tests on oxides, the gap in r²SCAN with a U missed measured ones by 0.5 eV on average, and was about as often too wide as too narrow."], "caution": "Some of these results are doubtful; see the notes after them.", "structure": {"cell": {"a": 11.033, "b": 7.259, "c": 5.607, "beta": 101.28}, "sites": [["Ni", "4e", 0, 0.1122, 0.25], ["Au", "8f", 0.24, 0.362, 0.2387], ["Al", "4e", 0, 0.714, 0.25], ["O", "8f", 0.0697, 0.2929, 0.087], ["O", "8f", 0.0854, 0.0803, 0.6295], ["O", "8f", 0.1649, 0.3844, 0.7149]], "relaxed_in": "r²SCAN+U (U = 2.4 eV on Ni)", "starting_structure": "a calculated one from the Alexandria database"}, "values": {"magnetic_order": "antiferromagnetic", "kind_of_order_is_decided_in_this_method": true, "net_moment_μB_per_formula_unit": 0.0, "site_moments_μB": {"Ni": [0.99, -0.99], "O1": [0.05, -0.05], "O2": [0.08, -0.08]}, "with_spin_orbit": {"sizes_of_spin_moments_μB": {"Ni": 0.99}}, "without_it_on_the_same_k_points": {"sizes_of_spin_moments_μB": {"Ni": 0.99}}, "list_of_orders": [{"order": "the ground state's order (spins opposed in all of the Ni–Ni pairs at 3.24 Å, none at 6.02 Å and all at 6.60 Å)", "energy_meV_per_magnetic_atom": -7.4}, {"order": "spins opposed in all of the Ni–Ni pairs at 3.24 Å, half at 6.02 Å and half at 6.60 Å", "energy_meV_per_magnetic_atom": -5.8}, {"order": "spins opposed in all of the Ni–Ni pairs at 3.24 Å, all at 6.02 Å and none at 6.60 Å", "energy_meV_per_magnetic_atom": -4.2}, {"order": "spins opposed in half of the Ni–Ni pairs at 3.24 Å, none at 6.02 Å and half at 6.60 Å", "energy_meV_per_magnetic_atom": -3.7}, {"order": "parallel spins", "energy_meV_per_magnetic_atom": 0}]}, "ground_state": {"method": "r²SCAN+U", "program": "dft", "energy_above_hull_meV_per_atom": 133}, "notes_on_the_results": {"notes": ["By their coarse meshes of k-points, the list's energies can be several meV off.", "Spins are opposed in all of the Ni–Ni pairs at 3.24 Å. The spins form alternating (1 0 −1) layers, 2.7 Å apart.", "This is the lowest state found from 11 collinear starts. The list's distances and energies, per Ni, are from rougher runs with fewer k-points, on the structure relaxed from parallel spins. With the full k-points, and relaxed only where that promised a gain, this state lies 7.4 meV per Ni below parallel spins. Relaxing this order promised next to no gain, so its structure is the one to which the parallel start relaxed. The list leaves out further states, from −2.6 up.", "The electrons with a U may settle in several states, and this is the lowest that a search found in this cell."]}}